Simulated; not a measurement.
{"formula": "K3Ac2PuSe6", "space_group": "C2/m", "property": "magnetic ordering temperature, exchange couplings and magnons", "method": {"name": "r²SCAN+rVV10 fit to collinear orders' energies, with a classical Monte Carlo", "program": "The DFT code and UppASD 6.0.2", "known_error": "Our tests had too few crystals with such spins to give its error."}, "notes": ["These values belong to the calculated collinear order, which may well not be the real one, and another order would have others.", "The couplings are from the energies of collinear orders, with the relaxed crystal held. 10 runs were made, in cells of up to 24 atoms. The k-meshes have 12 to 18 points.", "The Curie–Weiss temperature is much rougher than an ordering temperature, and can have the wrong sign where couplings compete.", "With the same couplings, quantum spins S would have mean-field and Curie–Weiss temperatures (S + 1)/S times as large as these classical ones.", "The remaining notes are on the crystal's structure and ground state.", "A partly filled 5f shell has several states in r²SCAN, and a calculation can end in one that is up to 0.1 eV per atom above the lowest, with another gap and another ranking of the magnetic orders.", "r²SCAN puts the filled 5f levels of plutonium too high and the empty ones too low, so the real gap may be much wider than r²SCAN's.", "With spin–orbit coupling a gap in r²SCAN+rVV10 is usually too narrow, so it needn't be nearer the real one than the gap without.", "r²SCAN+rVV10 can choose the wrong magnetic order, or give one to a crystal that really has none."], "caution": "Some of these results are doubtful; see the notes after them.", "values": {"curie_temperature_K": null}, "structure": {"cell": {"a": 7.754, "b": 13.387, "c": 7.984, "beta": 108.89}, "sites": [["K", "2a", 0, 0, 0], ["K", "4g", 0, 0.3322, 0], ["Ac", "4h", 0, 0.1665, 0.5], ["Pu", "2d", 0, 0.5, 0.5], ["Se", "4i", 0.2526, 0, 0.7179], ["Se", "8j", 0.2329, 0.3402, 0.7184]], "relaxed_in": "r²SCAN+rVV10", "starting_structure": "a calculated one from the Alexandria database"}, "ground_state": {"method": "r²SCAN+rVV10", "program": "dft", "energy_above_hull_meV_per_atom": 8, "magnetic_order": "ferromagnetic", "kind_of_order_is_decided_in_this_method": false}, "notes_on_the_results": {"notes": ["The fit is too poor for any of the figures below to be given as a value. Such a misfit comes from couplings of more than two spins, from orbitals that are filled differently in different orders, or from longer couplings than could be fitted.", "They are fitted to E = −Σ J e·e over pairs of unit vectors, so a positive J favours parallel spins. There are 4 couplings, out to 9.2 Å, which take in those of longer bonds. Of the couplings, 3 are too small to tell from none, and taken as none. The fit misses the energies by 1.1 meV per spin, where those energies span 4.0 meV per spin. The spins are Pu 5.0 μB, by the orders' net moments. Spin–orbit coupling is left out, and the functional describes the f moments of Pu badly, so what follows may be far from the truth.", "The chief couplings in meV, each with the first atom's number of such neighbours: Pu–Pu +0.92 (2 at 7.98 Å).", "All of one atom's couplings add up to: Pu +1.84 meV.", "In the model this order is stable against every small turn, so no spiral, canting or other order lies lower.", "In a classical Monte Carlo (UppASD) it orders at 0.22 K, against 7.1 K in mean field. Its couplings of over a twentieth of the strongest join the spins only into chains. The Monte Carlo's figure then rests on what little holds the order together, and on the shape of the sample that was simulated, so it isn't given as a value. Whether and where the real crystal orders would also depend on quantum fluctuations and on the anisotropy, which is left out. The Curie–Weiss temperature is +7.1 K for these classical spins.", "Magnons, by UppASD's linear spin-wave theory without anisotropy: their band is 1.5 meV wide, and some spins twist almost freely, at least in one direction, so no stiffness is given for the long waves.", "The remaining notes are on the crystal's structure and ground state.", "The ground state's moments on plutonium are the spins alone, without the orbital moments that spin–orbit coupling brings. The real moments on plutonium, and their order, may be quite different, or they may vanish.", "The magnetic order is undecided, since the lowest states are too close to rank with confidence."]}, "run_times": {"this_property": ["r²SCAN+rVV10 single point, 10 runs (24 atoms, spin-polarised): from 55 s (12 k-points) to 14 min (18 k-points) on 16 vCPUs (Intel Xeon), summing to 43 min.", "UppASD, classical Heisenberg Monte Carlo temperature scan with the model's ground state and spin waves (1 spin and 1 coupling per cell, supercells of some thousands of spins): 22 s on 16 vCPUs (AMD EPYC).", "Together these used 12 vCPU-hours."]}}